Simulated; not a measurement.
{"formula": "Cr3SeI6Br", "space_group": "P3m1", "property": "one free layer's structure and bands, and the energy to peel it off the crystal", "method": {"name": "r²SCAN+U+rVV10 (U = 1 eV on Cr), with HSE06 for the gap that is marked so", "program": "dft", "known_error": "Layers with moments or a Hubbard U are all but untested against measurement, and in our tests of r²SCAN+rVV10 on others its exfoliation energies lay within the wide scatter of measurements for three crystals and 35% under the one measurement for a fourth, the gaps of 11 monolayers were on average a fifth narrower than tunnelling spectra give on a substrate (which itself narrows them), and the ionisation energies of three dichalcogenides were within 0.15 eV of the usual values on a substrate, so that with the narrow gaps their affinities came out 0.4 to 0.6 eV too large, while wide-gap BN's ionisation energy was 1.5 eV too small. Those tests were all without HSE06."}, "notes": ["The layer is polar, so its ionisation energies and affinities are for its lower face and then its upper one, by the heights in its structure.", "The layer's gap and levels depend on the Hubbard U, and on the program: in our tests on three such layers, two programs' gaps differed by 0.03 to 0.5 eV.", "The layer's other figures leave out spin–orbit coupling.", "The free layer keeps the order of spins that it has within the crystal, and no other was tried.", "The shortest contact between the crystal's layers is I–I.", "The layer was relaxed with about 14 Å of vacuum between its images, keeping its symmetry, and wasn't tested for distortions or unstable vibrations. Its cell is converged to about 0.3% by its stress, with any steps made between relaxations in fixed cells.", "The space group and the ground state are the bulk crystal's, as are the sizes of the errors in the later notes, though their warnings about the method hold for the layer too.", "The remaining notes are on the crystal's structure and ground state.", "In our tests on five chlorides and bromides, the gap in r²SCAN with a U was up to 1.5 eV too narrow.", "With spin–orbit coupling a gap in r²SCAN+U+rVV10 is usually too narrow, so it needn't be nearer the real one than the gap without.", "r²SCAN+U+rVV10 can choose the wrong magnetic order, or give one to a crystal that really has none."], "caution": "Some of these results are doubtful; see the notes after them.", "values": {"exfoliation_energy_meV_per_Å2": 15.7, "exfoliation_energy_meV_per_atom": 74, "layer_band_gap_eV": 0.87, "layer_gap_is_direct": false, "layer_least_direct_gap_within_one_spin_eV": 1.03, "layer_valence_top_at": "Γ", "layer_conduction_bottom_at": "M", "layer_band_gap_hse06_eV": 1.47, "layer_band_gap_with_spin_orbit_eV": 0.59, "layer_ionisation_energy_eV": [6.02, 5.86], "layer_electron_affinity_eV": [5.15, 4.99], "layer_step_in_vacuum_level_eV": 0.16, "layer_magnetic_order": "ferromagnetic", "layer_net_moment_μB_per_formula_unit": 9.0, "layer_thickness_between_outermost_nuclei_Å": 3.21, "layer_strain_when_freed_percent": -0.2, "layer_spacing_in_the_crystal_Å": 6.48, "shortest_contact_between_layers_Å": 3.98}, "structure": {"free_layer": {"layer_group_in_its_standard_setting": "p3m1", "cell": {"a": 7.733, "b": 7.733, "gamma": 120.0}, "columns": ["element", "x", "y", "height_Å", "moment_within_its_sphere_μB"], "atoms": [["Cr", 0.3256, 0.1628, -0.024, 3.09], ["Cr", 0.8372, 0.1628, -0.024, 3.09], ["Cr", 0.8372, 0.6744, -0.024, 3.09], ["Se", 0.0, 0.0, -1.272, -0.28], ["I", 0.5014, 0.0029, -1.606, -0.1], ["I", 0.5014, 0.4986, -1.606, -0.1], ["I", 0.9971, 0.4986, -1.606, -0.1], ["I", 0.1651, 0.3301, 1.606, -0.1], ["I", 0.1651, 0.8349, 1.606, -0.1], ["I", 0.6699, 0.8349, 1.606, -0.1], ["Br", 0.6667, 0.3333, 1.358, -0.05]], "relaxed_in": "r²SCAN+U+rVV10 (U = 1 eV on Cr)"}, "bulk_crystal": {"cell": {"a": 7.745, "c": 6.482}, "sites": [["Cr", "3d", 0.1627, 0.8373, 0], ["Se", "1a", 0, 0, 0.1936], ["I", "3d", 0.4986, 0.5014, 0.2432], ["I", "3d", 0.8353, 0.1647, 0.7496], ["Br", "1b", "1/3", "2/3", 0.7872]], "relaxed_in": "r²SCAN+U+rVV10 (U = 1 eV on Cr)", "starting_structure": "a calculated one, made by putting other elements into a structure from the Materials Project or the Crystallography Open Database and relaxing it with the learned potential PET-OMat"}}, "ground_state": {"method": "r²SCAN+U+rVV10", "program": "dft", "energy_above_hull_meV_per_atom": 34, "magnetic_order": "ferromagnetic", "kind_of_order_is_decided_in_this_method": false}, "notes_on_the_results": {"notes": ["Where the edges lie is less sure than the gap, since other valleys may come close.", "In HSE06, by the DFT code, at the same positions and without spin–orbit coupling or a dipole correction, the layer's gap is 1.47 eV. The crystal's gap in HSE06 is 1.41 eV.", "In the DFT code's r²SCAN+U+rVV10, with no dipole correction, the layer's gap is 0.59 eV with spin–orbit coupling and 0.87 eV without. The run with the coupling was started with the spins along the layer's normal.", "The remaining notes are on the crystal's structure and ground state.", "The magnetic order is undecided, since the lowest states are too close to rank with confidence.", "The gap depends on the order: in r²SCAN+U+rVV10 and on the same k-points, another state, with opposed spins and no net moment, has a gap that is 0.19 eV wider."]}, "run_times": {"this_property": ["r²SCAN+U+rVV10 single point, 6 runs (11 atoms, spin-polarised): from 40 s to 94 s (both of those: 96 k-points) on 4 vCPUs (Intel Xeon), summing to 5.4 min.", "r²SCAN+U+rVV10 single point, 5 runs (11 atoms, 96 k-points, spin-polarised): 18 to 49 s each on 16 vCPUs, summing to 2.9 min.", "r²SCAN+U+rVV10 relaxation in a fixed cell, 3 runs (11 atoms, 16 k-points, spin-polarised, cell with vacuum, 4 steps): 14 to 19 s each on 16 vCPUs, summing to 50 s.", "r²SCAN+U+rVV10 single point with band energies, 5 runs (11 atoms, spin-polarised, cell with vacuum): from 33 s (36 k-points, bands at 9 k-points) to 85 s (16 k-points, bands at 62 k-points) on 16 vCPUs, summing to 4.9 min.", "HSE06 single point with band energies, 2 runs (11 atoms, spin-polarised): 89 s (9 k-points, bands at 3 k-points, cell with vacuum) and 96 s (36 k-points, bands at 2 k-points) on 16 vCPUs (Intel Xeon).", "r²SCAN+U+rVV10+SOC single point with band energies, 2 runs (11 atoms, 36 k-points, cell with vacuum): 98 s (bands at 9 k-points) and 99 s (with a search for the band edges over many further k-points) on 16 vCPUs (Intel Xeon).", "Together these used 4.4 vCPU-hours."]}}